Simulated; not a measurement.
{"formula": "Rb3TaCl7", "space_group": "P4/mbm", "property": "relaxed structure and formation energy", "method": {"name": "r²SCAN+rVV10", "program": "dft"}, "notes": ["A learned potential took the relaxation's first steps, and DFT finished it. No distortion of lower symmetry was looked for, except any that an order of spins or orbitals brings, so the crystal may be unstable against one.", "The values with spin–orbit coupling rest on a further run, with no atom moved and the spins started along c. All the others leave it out.", "The hull is built from a list of measured and predicted phases of these elements, in the same method. Most of those were relaxed by a learned potential and then loosely by DFT, which in a few left the potential's cell as it was.", "In our tests the cohesive energies of 22 transition metals missed by 0.4 eV per atom on average, and a compound carries its elements' errors in proportion.", "A label such as Rb1 counts that element's sites, in the structure's order.", "The formation energy is relative to bcc Rb, bcc Ta and Cl₂ molecules.", "Our list of phases has no other structure of this formula, so none was compared.", "Without a U, the gap in r²SCAN+rVV10 of a compound with moments on an open d shell can be several times too narrow.", "The magnetic orders were compared without spin–orbit coupling, which is strong on Ta, and can change which is lowest.", "r²SCAN+rVV10 can choose the wrong magnetic order, or give one to a crystal that really has none."], "caution": "Some of these results are doubtful; see the notes after them.", "structure": {"cell": {"a": 9.824, "c": 6.845}, "sites": [["Rb", "2a", 0, 0, 0], ["Rb", "4h", 0.1763, 0.6763, 0.5], ["Ta", "2d", 0, 0.5, 0], ["Cl", "2b", 0, 0, 0.5], ["Cl", "4g", 0.1738, 0.6738, 0], ["Cl", "8k", 0.3787, 0.8787, 0.2485]], "relaxed_in": "r²SCAN+rVV10", "before_relaxation": {"source": "a calculated one from the Alexandria database", "space_group": "P4/mbm", "cell": {"a": 10.117, "c": 7.054}, "sites": [["Rb", "2a", 0, 0, 0], ["Rb", "4h", 0.1794, 0.6794, 0.5], ["Ta", "2d", 0, 0.5, 0], ["Cl", "2b", 0, 0, 0.5], ["Cl", "4g", 0.1696, 0.6696, 0], ["Cl", "8k", 0.3824, 0.8824, 0.2454]]}}, "values": {"formation_energy_eV_per_atom": -2.002, "energy_above_hull_meV_per_atom": 46, "cohesive_energy_eV_per_atom": 3.82, "band_gap_eV": 0.35, "gap_is_direct": false, "least_direct_gap_eV": 0.37, "density_g_per_cm3": 3.45, "volume_Å3_per_atom": 30.03, "magnetic_order": "ferromagnetic", "kind_of_order_is_decided_in_this_method": false, "net_moment_μB_per_formula_unit": 1.0, "formation_energy_with_spin_orbit_eV_per_atom": -2.002, "band_gap_with_spin_orbit_eV": 0.27, "dimensions_of_bonding": 3, "is_polar": false, "nearest_neighbours_Å": {"Ta–Cl": 2.39, "Rb–Cl": 3.3}, "neighbours": {"Rb1": "6 Cl (2 at 3.42 and 4 at 3.63 Å) [RbCl₆ octahedron; 8 more Cl at 4.26 Å]", "Rb2": "10 Cl at 3.30 to 3.62 Å", "Ta": "6 Cl (4 at 2.39 and 2 at 2.41 Å) [TaCl₆ octahedron]", "Cl1": "6 Rb (2 at 3.42 and 4 at 3.62 Å)", "Cl2": "1 Ta at 2.41 Å and 4 Rb (2 at 3.42 and 2 at 3.63 Å)", "Cl3": "1 Ta at 2.39 Å and 3 Rb (1 at 3.30 and 2 at 3.44 Å)"}, "lowest_mixture_of_other_formulas": [{"formula": "Rb2TaCl6", "space_group": "I4/mmm", "share_of_atoms": 0.818, "formation_energy_eV_per_atom": -1.995, "structure_is_by_analogy": true}, {"formula": "RbCl", "space_group": "Pm-3m", "share_of_atoms": 0.182, "formation_energy_eV_per_atom": -2.282, "structure_is_from": "the Materials Project"}], "energy_above_that_mixture_meV_per_atom": 46}, "notes_on_the_results": {"notes": ["Another state ties with parallel spins, which are shown by convention.", "The lowest orders that were compared lie within 1 meV per magnetic atom of each other, so in this method the crystal would order only below about 10 K, if at all, unless other pairs of spins couple more strongly.", "The RbCl in the mixture lies 5 meV per atom below its usual form, which is in space group Fm-3m (COD 9009736).", "The magnetic order is undecided, since the lowest states are too close to rank with confidence.", "The gap depends on the order: in r²SCAN+rVV10 and on the same k-points, another state, with opposed spins and no net moment, has a gap that is 0.16 eV wider.", "The band gap is indirect, from M to Γ. Both edges of the gap belong to the majority spin. The least direct gap within one spin lies at Γ.", "Spin–orbit coupling changes the gap by at most a third, and on average narrows the direct gaps by under a third of the least one, so the bands are taken not to be inverted by it."], "on_the_method": {"known_error": "On compounds with a large volume per atom in our tests, it missed measured formation enthalpies by 0.06 eV per atom and volumes by 1.7% on average. Its competing phases and elements may have used any of our builds. Put on one zero, their energies agreed within 0.13 meV per atom in nine of ten, but about one magnetic run in fifty ended in another state."}}, "run_times": {"relaxation_and_ground_state": ["The learned potential PET-MAD, first guess at the structure, which DFT may not use (22 atoms): 13 s on 4 vCPUs (AMD EPYC).", "r²SCAN+rVV10 single point, 3 runs (22 atoms): from 15 s (24 k-points, light settings) to 38 s (16 k-points, spin-polarised) on 4 vCPUs (Intel Xeon), summing to 76 s.", "r²SCAN+rVV10 single point, 10 runs (spin-polarised): from 17 s (22 atoms, 24 k-points, light settings) to 37 s (44 atoms, 16 k-points, light settings) on 16 vCPUs (Intel Xeon), summing to 3.6 min.", "r²SCAN+rVV10 relaxation (22 atoms, 45 k-points, spin-polarised, 5 steps): 20 s on 16 vCPUs (Intel Xeon).", "r²SCAN+rVV10 single point with band energies, 3 runs (22 atoms, spin-polarised): from 18 s (24 k-points, bands at 8 k-points) to 40 s (72 k-points, bands at 6 k-points) on 16 vCPUs (Intel Xeon), summing to 94 s.", "r²SCAN+rVV10+SOC single point with band energies, 2 runs (22 atoms, 24 k-points): 44 s (with a search for the band edges over many further k-points) and 48 s (bands at 8 k-points) on 16 vCPUs (Intel Xeon).", "Together these used 2.0 vCPU-hours."]}}